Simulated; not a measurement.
{"formula": "Rh6Sn5B2", "space_group": "P-62m", "property": "Seebeck coefficient against doping and temperature", "of": {"carriers": "holes"}, "method": {"name": "Boltzmann equation at a constant relaxation time, on r²SCAN's bands with spin–orbit coupling", "program": "The DFT code and BoltzTraP2 26.3.1", "known_error": "In our tests on six undoped semimetals at 300 K, it had the wrong sign in four, and missed the measured coefficients by 9 to 177 μV/K. In later tests with the DFT code on ScAs and WSi₂, whose bands overlap by over 1 eV, it had the right signs, and missed their small coefficients by up to 7 μV/K. Our only test on a doped crystal whose bands overlap by over 0.1 eV in r²SCAN was Cu₃SbSe₄, which is really a semiconductor, and there it missed measured coefficients by up to 340 μV/K."}, "notes": ["Each mass is that of one parabolic band with as many holes and the same conductivity or Seebeck coefficient. Those are of the holes alone, and count the undoped crystal's own among them.", "The values without an axis are for grains of all orientations side by side.", "While one sign of carrier conducts, the coefficient depends on how the relaxation time changes with energy, and not on its length. The second set of values has scattering in proportion to the density of states, which in doped crystals missed measurements by more, nearly always falling short, and sometimes had the wrong sign. Among undoped semimetals it had the measured sign in CoSi, NbP, NbAs, TaAs and ScAs, but on r²SCAN's bands not in Fe₂VAl.", "Doping only moves the Fermi level in the static crystal's bands, which is crude at 10²¹ per cm³. Phonon drag and polarons are left out, and whether the crystal can be so doped or so heated isn't calculated."], "caution": "Some of these results are doubtful; see the notes after them.", "values": {"net_doping_per_cm3": [1e+18, 1e+19, 1e+20, 1e+21], "seebeck_coefficient_microvolt_per_K": {"300 K": [3, 3, 4, 7], "600 K": [3, 3, 3, 7], "900 K": [1, 1, 1, 4]}, "seebeck_coefficient_with_scattering_by_density_of_states_microvolt_per_K": {"300 K": [-4, -4, -4, 1], "600 K": [-3, -3, -2, 2], "900 K": [1, 1, 1, 2]}, "seebeck_coefficient_by_axis_microvolt_per_K": {"a": {"300 K": [-3, -3, -2, 0], "600 K": [-7, -7, -7, -4], "900 K": [-12, -12, -12, -9]}, "c": {"300 K": [13, 13, 14, 16], "600 K": [19, 19, 20, 22], "900 K": [22, 22, 22, 23]}}, "conductivity_over_relaxation_time_1e18_per_ohm_m_s": {"300 K": [230, 230, 230, 240], "600 K": [230, 230, 230, 240], "900 K": [240, 240, 240, 240]}, "conductivity_over_relaxation_time_by_axis_1e18_per_ohm_m_s": {"a": {"300 K": [210, 210, 210, 210], "600 K": [220, 220, 220, 210], "900 K": [220, 220, 220, 220]}, "c": {"300 K": [260, 260, 260, 300], "600 K": [270, 270, 270, 300], "900 K": [280, 280, 280, 300]}}, "undoped_seebeck_coefficient_microvolt_per_K": {"300 K": 3, "600 K": 3, "900 K": 1}, "undoped_seebeck_coefficient_with_scattering_by_density_of_states_microvolt_per_K": {"300 K": -4, "600 K": -3, "900 K": 1}, "undoped_seebeck_coefficient_by_axis_microvolt_per_K": {"a": {"300 K": -3, "600 K": -7, "900 K": -12}, "c": {"300 K": 13, "600 K": 19, "900 K": 22}}, "undoped_conductivity_over_relaxation_time_1e18_per_ohm_m_s": {"300 K": 230, "600 K": 230, "900 K": 240}, "undoped_conductivity_over_relaxation_time_by_axis_1e18_per_ohm_m_s": {"a": {"300 K": 210, "600 K": 220, "900 K": 220}, "c": {"300 K": 260, "600 K": 270, "900 K": 280}}, "undoped_carriers_of_each_sign_per_cm3": {"300 K": 1.6e+21, "600 K": 1.6e+21, "900 K": 1.8e+21}, "fermi_level_below_the_valence_band_top_eV": {"300 K": [0.59, 0.59, 0.59, 0.65], "600 K": [0.59, 0.59, 0.59, 0.65], "900 K": [0.59, 0.59, 0.59, 0.65]}, "conductivity_mass_in_electron_masses": {"300 K": [0.3, 0.3, 0.3, 0.32], "600 K": [0.31, 0.31, 0.31, 0.34], "900 K": [0.33, 0.33, 0.34, 0.36]}, "seebeck_mass_in_electron_masses": {"300 K": [1.3, 1.3, 1.3, 1.2], "600 K": [1.1, 1.1, 1.1, 1.1], "900 K": [1.0, 1.0, 1.0, 0.96]}, "highest_power_factor_over_relaxation_time_1e10_W_per_m_K2_s": {"300 K": 1.1, "600 K": 1.1, "900 K": 0.46}, "doping_at_that_power_factor_per_cm3": {"300 K": 9e+20, "600 K": 1e+21, "900 K": 1e+21}, "seebeck_coefficient_at_that_power_factor_microvolt_per_K": {"300 K": 7, "600 K": 7, "900 K": 4}, "overlap_of_these_bands_eV": 0.95}, "structure": {"cell": {"a": 6.603, "c": 5.582}, "sites": [["Rh", "6i", 0.2523, 0, 0.2471], ["Sn", "2c", "1/3", "2/3", 0], ["Sn", "3g", 0.5971, 0, 0.5], ["B", "1a", 0, 0, 0], ["B", "1b", 0, 0, 0.5]], "relaxed_in": "r²SCAN", "starting_structure": "a measured one from the Crystallography Open Database"}, "ground_state": {"method": "r²SCAN", "program": "dft", "energy_above_hull_meV_per_atom": 0, "magnetic_order": "none"}, "notes_on_the_results": {"notes": ["The undoped crystal's own electrons and holes change the coefficient by 10 μV/K or more up to 10²¹ per cm³ at 300 K, up to 10²¹ at 600 K and up to 10²¹ at 900 K, and the second set's often at heavier doping and lower temperature too. Those values hang on the overlap, and on giving electrons and holes the same relaxation time. r²SCAN can close a real gap. HSE06 gives these bands no gap.", "The bands have an overlap of 0.95 eV, against an overlap of 0.91 eV without spin–orbit coupling. A narrow gap or an overlap can change much with the method, and these results with it.", "Within 0.3 eV of their top, the valence bands have maxima at a point near k = (0.5, 0, 0.43) (6 valleys, with one spin), at a point near k = (0.5, 0, 0.43) (6 valleys, with one spin, 0.05 eV lower) and at K (2 valleys, 0.17 eV lower). Here k is in the reciprocal axes of the conventional cell. Valleys with a barrier of under 15 meV between them count as one. Where the coupling parts the spins, a valley that is named for a point may lie beside it.", "BoltzTraP2 interpolated the bands from 653 k-points that symmetry leaves distinct, and misses further points in and around the overlap by about 9 meV.", "If the real crystal has a gap, even HSE06 may leave it too narrow or closed, since the structure was relaxed without one, which can move the bonds that set it.", "The undoped values hang on the overlap, and the coefficient above all on the assumption that electrons and holes have the same relaxation time. At 300 and 600 K the two sets disagree even in its sign, so the bands alone don't settle it.", "The highest power factor is sought among the dopings of 10¹⁷ to 10²¹ per cm³ that give the coefficient the carriers' own sign, and leave the Fermi level within 0.5 eV of the overlap. At 600 and 900 K it is still rising at one of those limits. At 300, 600 and 900 K its coefficient is under 100 μV/K in size, so the carriers' own conduction of heat would leave a poor thermoelectric."]}, "run_times": {"this_property": ["r²SCAN+SOC single point with band energies, 6 runs (13 atoms, 392 k-points): from 65 s (bands at 28 k-points) to 2.1 min (bands at 126 k-points) on 16 vCPUs (AMD EPYC), summing to 10 min.", "BoltzTraP2, band interpolation and Boltzmann transport (13 atoms, 30 bands, 653 irreducible k-points): 27 s on 4 vCPUs (AMD EPYC).", "BoltzTraP2, band interpolation and search for valleys (13 atoms, 30 bands, 653 irreducible k-points): 19 s on 4 vCPUs (AMD EPYC).", "Together these used 2.8 vCPU-hours."]}}